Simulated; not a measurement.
{"material": "amorphous Si₅₂B₂₅Zr₂₃ oxide", "nominal_atomic_percent": {"B": 8.7, "O": 65.22, "Si": 18.09, "Zr": 8.0}, "how_its_cells_were_made": "The learned potential PET-MAD-S 1.6 cooled 6 melts of about 100 atoms (starting temperature 4300 to 4500 K) at 120 K/ps, with its pressure corrected to DFT's, to 45% of their starting temperature, and then to 300 K in a few ps. VASP, in r²SCAN+rVV10 without spin, then relaxed each glass's atoms and volume at 0 K. Springs kept the hot anions from pairing. So fast a quench leaves more disorder than a real glass has, and the composition may really crystallise or unmix.", "cell": "Number 3 of 6. One cell's values scatter about the glass's.", "atoms_in_the_cell": {"B": 8, "O": 64, "Si": 18, "Zr": 8}, "structure": {"method": "A learned potential's quench, last relaxed in r²SCAN+rVV10 by our DFT code.", "cubic_cell_side_angstrom": 10.918, "positions_angstrom": {"B": [[0.34, 2.56, 6.51], [1.19, 4.27, 7.92], [7.29, 7.64, 6.57], [7.83, 1.2, 4.07], [2.98, 7.01, 4.12], [10.07, 7.93, 9.84], [5.27, 6.41, 3.2], [4.59, 3.23, 6.55]], "O": [[0.31, 1.55, 2.45], [10.79, 4.77, 3.55], [0.78, 10.3, 8.33], [1.88, 5.16, 1.75], [6.23, 0.7, 8.9], [3.95, 6.82, 3.03], [6.14, 1.37, 0.71], [4.72, 8.91, 5.56], [6.02, 7.18, 6.92], [10.0, 9.36, 6.5], [4.64, 4.31, 7.39], [2.02, 10.47, 2.16], [5.82, 3.15, 9.62], [10.64, 6.59, 1.71], [7.05, 8.99, 2.82], [8.42, 0.02, 4.4], [4.33, 3.37, 5.21], [8.72, 4.91, 8.6], [9.93, 7.36, 4.09], [3.0, 1.13, 4.49], [4.55, 2.43, 2.73], [0.83, 5.92, 10.42], [5.92, 5.87, 2.14], [5.83, 6.63, 4.42], [1.75, 2.34, 0.35], [1.41, 8.27, 6.65], [5.39, 5.67, 9.46], [8.08, 2.43, 4.56], [9.31, 6.87, 10.18], [3.33, 3.78, 9.66], [2.09, 7.73, 1.02], [8.43, 5.55, 2.81], [2.25, 3.44, 3.65], [1.26, 3.6, 6.69], [8.25, 10.56, 0.46], [8.1, 4.62, 6.08], [4.01, 1.33, 10.31], [6.89, 8.0, 10.56], [4.72, 9.52, 0.76], [7.57, 8.5, 5.56], [6.92, 3.45, 2.15], [1.89, 6.03, 4.19], [2.07, 1.65, 8.71], [3.52, 6.69, 5.55], [9.96, 2.87, 6.32], [2.48, 8.33, 3.97], [4.47, 10.1, 3.48], [1.93, 5.43, 7.93], [8.22, 7.02, 7.4], [10.67, 7.91, 8.61], [7.49, 2.25, 7.13], [2.88, 10.69, 6.87], [6.32, 0.12, 6.14], [6.74, 1.02, 3.2], [10.63, 0.71, 0.09], [10.24, 10.04, 2.16], [0.73, 1.28, 6.55], [0.32, 3.85, 8.86], [10.26, 9.01, 10.65], [7.74, 5.12, 0.29], [4.84, 2.0, 7.11], [10.42, 5.85, 6.57], [0.56, 10.34, 4.33], [10.25, 3.34, 0.66]], "Si": [[5.0, 7.33, 5.68], [4.76, 4.26, 9.04], [1.19, 6.42, 0.96], [0.26, 9.0, 7.55], [1.7, 0.53, 7.63], [2.75, 2.29, 10.01], [7.28, 4.99, 1.84], [9.92, 6.09, 3.08], [8.95, 5.56, 7.12], [0.25, 2.04, 0.87], [6.03, 2.12, 2.17], [3.55, 2.54, 4.03], [0.61, 10.89, 2.79], [6.24, 1.2, 7.32], [8.39, 3.01, 6.04], [9.81, 10.31, 0.56], [5.58, 1.62, 10.1], [1.47, 4.75, 3.24]], "Zr": [[9.61, 9.27, 4.62], [2.91, 10.13, 4.97], [6.23, 9.9, 4.45], [7.25, 6.36, 9.66], [6.67, 9.44, 0.94], [3.3, 8.98, 1.97], [10.12, 4.82, 10.21], [1.41, 6.32, 6.31]]}}, "density": {"method": "The volume that VASP's r²SCAN+rVV10 gave after the learned potential's quench.", "known_error": "It was 4% from the measured density (root mean square) in 45 oxide glasses and dense films.", "g_per_cm3": 2.99}, "thermal_conductivity": {"method": "Calculated by the harmonic theory of Allen and Feldman, in r²SCAN+rVV10 without spin, by our plane-wave PAW DFT code. That relaxed the cell's atoms again at its volume, to 0.003 eV/Å, and found its force constants by perturbation theory, at 500 eV and Γ. They were interpolated to 4×4×4 wavevectors, with the long-ranged forces of the Born charges. A mode's diffusivity sums its couplings to the others by the heat flux, and we gave that sum's delta function a Gaussian's standard deviation of 1.5 meV, which is four spacings of the lower half of the modes. The modes have Bose–Einstein statistics, and the structure is frozen at every temperature. Anharmonicity, the long free paths of sound waves, any electrons' heat and a film's interfaces are left out.", "known_error": "It usually reads low, and it failed its check on films. For about 55 bulk oxide glasses at room temperature, it gave a median 0.8 of the measured value, and 0.65 to 1.1 for eight in ten. About a quarter of those were measured as diffusivities, which we multiplied by our own heat capacities. For 19 oxide and nitride films the median was 0.8 too, but that range was 0.5 to 1.6, and it predicted the changes between one laboratory's films no better than assuming none. In–Zn and In–Ga–Zn oxides read 0.45 to 0.75, and no oxide of Hf or Zr could be checked. Other temperatures are nearly unchecked, and the cold values can be much lower still, as Si₃N₄'s was at 100 K.", "at_300_k_w_per_m_k": 0.692, "along_x_y_and_z_at_300_k_w_per_m_k": [0.749, 0.68, 0.648], "by_temperature_w_per_m_k": {"100 K": 0.367, "150 K": 0.493, "200 K": 0.58, "250 K": 0.644, "300 K": 0.692, "400 K": 0.761, "500 K": 0.806, "600 K": 0.836}}, "dielectric_response": {"method": "Perturbation theory in r²SCAN+rVV10 by our DFT code, on a shifted 2×2×2 mesh, with the ions' part from the harmonic modes at Γ. One soft mode can dominate that part in a cell.", "known_error": "These weren't themselves checked against measurements. In 356 oxide cells both constants were a median 2% above those of a method in VASP, whose static constant erred by about 25% against measured oxides. That one was 1.6 to 1.8 times too high for five of nine films with much La or Zr, and only 0.4 to 0.6 of the four highest measured constants, those of Nb₂O₅, SrTa₂O₆, LaLuO₃ and a bismuth borate.", "electronic_dielectric_constant": 2.72, "static_dielectric_constant": 7.17, "mean_born_charges_e": {"B": 2.3, "O": -1.82, "Si": 3.43, "Zr": 4.53}}, "run_times": ["r²SCAN+rVV10 relaxation, perturbation theory with a field and Allen–Feldman sums in our DFT code (98 atoms): 393 s on 16 vCPUs (AMD EPYC)."]}